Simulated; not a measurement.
{"property": "capture of carriers at a defect's level", "host": "wurtzite AlN", "formula": "AlN", "space_group": "P6_3mc", "defect": "Hf on a site of Al next to Hf on a site of Al", "symbol": "Hf_Al–Hf_Al", "level": "(+2/+1)", "series": ["Capture at the levels of Hf_Al–Hf_Al in wurtzite AlN", "Capture at the (+2/+1) level of Hf_Al in wurtzite AlN, alone and with a neighbouring defect"], "method": "Every value is calculated by DFT, and not measured, in our plane-wave PAW DFT code. Each is under its method's name: the screened hybrid HSE06; DD-r²SCAN, which is r²SCAN with a share of 1/ε∞ = 0.236 of unscreened exact exchange; the middle-range hybrid HISS; or plain r²SCAN, whose gap is too narrow. The cell has 160 sites, on r²SCAN's lattice, with one mean-value k-point and smooth cutoffs centred on 480 eV (HSE06 and HISS) and 510 eV (DD-r²SCAN and r²SCAN). Each charge's start came from a search of many sites, shapes and spins in r²SCAN and HSE06, on an earlier build. HSE06 relaxed those starts. To find two states that a downhill path joins, one charge's structure is then given the other charge and relaxed. Each method relaxed both states at those spins, and followed each along the line through the minima, with closed shells kept unpolarised. Lower electronic states were searched for at both minima's structures, and not at the other points. The points take a looser SCF tolerance than the default, which moved a test's energy by under 0.2 meV. Where the carrier leaves its orbital on the defect, the difference of the two curves is extended as a straight line. Levels have Kumagai and Oba's correction (Phys. Rev. B 89, 195205), and count from that method's own band edges. The ions beyond the cell are added, as a second vibration that a point charge displaces, to the relaxation energies, Huang–Rhys factors, light, barriers and cross-sections. Cross-sections follow Alkauskas, Yan and Van de Walle (Phys. Rev. B 90, 075202), on each method's anharmonic curves. All take HSE06's electron–phonon coupling with the bands within 26 meV of the edge, uncorrected for the cell's charge, and a point charge's Sommerfeld factor at HSE06's harmonic mean mass. That analysis is by our own code. There is no spin–orbit coupling, dispersion term, vibrational entropy or narrowing of the gap by vibrations.", "lab_check": {"result": "This kind missed most of the marks that were set before it was compared with measurements. Only its levels passed. The figures are HSE06's, mostly for Si, Ge and GaN, and no gate oxide or silicon nitride was checked.", "levels": "Passed in HSE06 and DD-r²SCAN, and missed in the other two. 55 of 57 were found, and missed by 0.13 eV on average (10% of the gap), and by up to 0.67. DD-r²SCAN's missed by 0.13, HISS's by 0.18 and r²SCAN's by 0.28. Differences within a host missed by 0.14 eV, which is 90% of their mean size, though those over 0.2 eV had the right sign in 93% of pairs. The only three in oxides (Ga₂O₃ and ZnO) were all about 0.4 eV too shallow (34 to 71% of their depth). HSE06's gaps of GaN and AlN are 8% too narrow, and the other hybrids' 5 to 16% too wide. Oxides' gaps may be further off.", "relaxation_energies": "Missed. 20 were too large by 0.17 eV on average (53% of the measured mean), as an offset and not a factor, and the other hybrids' were larger still. In GaN about 0.07 eV of that comes from how the measured ones are defined. Changes within a host were good to 28%, and those over 0.1 eV had the right sign in 96% of pairs. Ten phonon energies were 37% too low, largely as they leave out the ions beyond the cell.", "light": "Missed. All 16 energies were too low, by 0.45 eV on average (17%; DD-r²SCAN's missed by 12% and HISS's by 11%) and by up to 1.3 in ZnO, though changes over 0.2 eV within a host all had the right sign. Ten widths in GaN were within 11% on average, but their order was unreliable.", "cross_sections": "Missed badly. 30 of 44 got a value. The 16 that release under three times their relaxation energy were off by a median factor of 10, and by up to 10⁵. The other 14 were off by a median factor of about 6,000, and by up to 10¹⁰ or more, nearly all too low, as were all 7 at attractive centres.", "barriers": "Missed. The cross-sections' own had a value for only 11, which missed by 0.02 eV on average, or as much as their size. Of the 16 classical barriers on the curves, 8 were under 0.1 eV, and the rest were 0.12 to 2.3 eV. So a high barrier or a small cross-section here doesn't show that the real capture is slow."}, "known_error": "A random sample, of 69 levels of 25 defects, was repeated in HSE06 in a cell about twice as large, at one k-point. In gaps over 2 eV the levels moved by 0.3% of the gap on average, the relaxation energies by 1.5% of their mean and the barriers by 5% of theirs. In narrower gaps those were 1.3%, 7% and 27%, the last mostly in a few cases. Cross-sections typically moved under twofold, but at worst by over 10⁵ (in Ge). By the later, fuller set of those repeats, about one in nine distances between the minima, and one in seven Huang–Rhys factors, moved by 10% or more. Searching 26 crossings in all coordinates changed their barriers by about 20% of their mean, and lowered 5 by over 0.1 eV. In a small cell, VASP's HSE06 repeated 172 sums of the two relaxation energies to 0.3% of their mean in the wider gaps, and to 0.5% in the narrower. In one more it ended in another electronic state, and was 55% higher. A barrier that rests on an extended curve is rough. Searching 61 defects again, with three times the random moves, found a lower state at 7 of their 183 stable charges (4%).", "definitions": "Q is the mass-weighted distance along the straight line from the higher charge's minimum (x = 0) to the lower's (x = 1). A charge's relaxation energy is its energy at the other's structure above its own minimum. Its phonon energy is from the cell's curvature along Q about that minimum, and its Huang–Rhys factor counts the phonons in its relaxation. A barrier on the curves is the least classical energy at which the two states meet, with the carrier at its band's edge. Tunnelling or a crossing off the line can make a real activation energy far lower, and a repulsive centre's field adds to it. Marcus's is (released − λ)²/4λ, for the mean relaxation energy λ, where the two are within twofold. A capture is inverted if it releases more than the final charge's relaxation energy. Light's energies are vertical ones, between the level and that band's edge. They're given where they lie in the gap and both charges keep the carrier on the defect, and don't show that it glows. A width is at half height, for a Gaussian. It takes one vibration along the line for all those in the cell, and so is narrower than they would give wherever soft and stiff ones both take part. A cross-section is for direct capture by many phonons alone, into one final structure, and is the coefficient over √(3kT/m), with the density-of-states mass. It leaves out capture through excited or hydrogen-like states, other vibrations, Auger capture and light, so a real one can be far larger. The carrier is taken to be in its band, though many oxides trap holes by themselves. A host's atom between the sites, with an empty site beside it, has sometimes just swung aside by about 1 Å, with its bonds whole. A small v is a vacancy.", "notes_with_values_in_HSE06_unless_they_name_another_method": ["Some of these results are doubtful; see the notes after them."], "band_gap_eV": {"HSE06": 5.59, "DD-r²SCAN": 6.65, "HISS": 6.62, "r²SCAN": 4.91}, "level_above_valence_band_eV": {"HSE06": 3.55, "DD-r²SCAN": 4.02, "HISS": 4.02, "r²SCAN": 2.99}, "distance_between_the_minima_u½Å": {"HSE06": 2.56, "DD-r²SCAN": 2.62, "HISS": 2.62, "r²SCAN": 2.55}, "longest_move_of_an_atom_Å": {"HSE06": 0.12, "DD-r²SCAN": 0.13, "HISS": 0.13, "r²SCAN": 0.12}, "part_of_each_relaxation_energy_from_ions_beyond_the_cell_eV": 0.2, "states": [{"charge": 2, "net_spin_μB": 0, "structure_in_HSE06": "One Hf lies on a 4-fold site of Al, with 5 N at 2.00 to 2.94 Å. One Hf lies on a 4-fold site of Al, with 5 N at 2.00 to 2.94 Å. Those two atoms are 3.26 Å apart.", "relaxation_energy_eV": {"HSE06": 0.94, "DD-r²SCAN": 1.01, "HISS": 1.03, "r²SCAN": 0.93}, "phonon_energy_meV": {"HSE06": 31, "DD-r²SCAN": 31, "HISS": 32, "r²SCAN": 31}, "Huang_Rhys_factor": {"HSE06": 26.0, "DD-r²SCAN": 27.0, "HISS": 28.0, "r²SCAN": 25.0}}, {"charge": 1, "net_spin_μB": 1, "structure_in_HSE06": "One Hf lies on a 4-fold site of Al, with 4 N at 2.03 to 2.08 Å. One Hf lies on a 4-fold site of Al, with 4 N at 2.03 to 2.08 Å. Those two atoms are 3.05 Å apart.", "relaxation_energy_eV": {"HSE06": 0.88, "DD-r²SCAN": 0.97, "HISS": 0.98, "r²SCAN": 0.87}, "phonon_energy_meV": {"HSE06": 32, "DD-r²SCAN": 33, "HISS": 33, "r²SCAN": 31}, "Huang_Rhys_factor": {"HSE06": 23.0, "DD-r²SCAN": 25.0, "HISS": 25.0, "r²SCAN": 23.0}}], "electron_capture": {"reaction": "Hf_Al–Hf_Al(+2) + e⁻ → Hf_Al–Hf_Al(+1)", "centre": "attractive", "energy_released_eV": {"HSE06": 2.04, "DD-r²SCAN": 2.63, "HISS": 2.6, "r²SCAN": 1.92}, "barrier_on_the_curves_eV": {"HSE06": "not found, as the level stops moving", "DD-r²SCAN": "not found, as the level stops moving", "HISS": "not found, as the level stops moving", "r²SCAN": "not found, as the level stops moving"}, "Marcus's_barrier_eV": {"HSE06": 0.35, "DD-r²SCAN": 0.68, "HISS": 0.63, "r²SCAN": 0.29}, "emitted_light_eV": {"HSE06": 1.16, "DD-r²SCAN": 1.66, "HISS": 1.62, "r²SCAN": 1.04}, "its_width_at_0_K_eV": {"HSE06": 0.45, "DD-r²SCAN": 0.48, "HISS": 0.48, "r²SCAN": 0.46}, "absorbed_light_that_frees_the_carrier_eV": {"HSE06": 2.98, "DD-r²SCAN": 3.64, "HISS": 3.62, "r²SCAN": 2.84}, "no_cross_section": "The curves give none."}, "hole_capture": {"reaction": "Hf_Al–Hf_Al(+1) + h⁺ → Hf_Al–Hf_Al(+2)", "centre": "repulsive", "energy_released_eV": {"HSE06": 3.55, "DD-r²SCAN": 4.02, "HISS": 4.02, "r²SCAN": 2.99}, "barrier_on_the_curves_eV": {"DD-r²SCAN": "over 2.5", "HISS": "over 2.5"}, "Marcus's_barrier_eV": {"HSE06": 1.93, "DD-r²SCAN": 2.32, "HISS": 2.27, "r²SCAN": 1.21}, "emitted_light_eV": {"HSE06": 2.62, "DD-r²SCAN": 3.01, "HISS": 3.0, "r²SCAN": 2.06}, "its_width_at_0_K_eV": {"HSE06": 0.5, "DD-r²SCAN": 0.51, "HISS": 0.51, "r²SCAN": 0.49}, "absorbed_light_that_frees_the_carrier_eV": {"HSE06": 4.43, "DD-r²SCAN": 4.99, "HISS": 5.0, "r²SCAN": 3.86}, "doubts_on_the_cross_section": "In HSE06 the capture releases over three times its relaxation energy, where one vibration gives far too little, and other routes usually take over.", "direct_multiphonon_cross_section_at_300_K_cm²": {"HSE06": "under 1e-24", "DD-r²SCAN": "under 1e-24", "HISS": "under 1e-24", "r²SCAN": "under 1e-24"}, "in_HSE06": {"coupling_eV_per_u½Å": 0.0044, "coupling_taken_at": "Hf_Al–Hf_Al(+2)", "Sommerfeld_factor_at_300_K": 0.0011}}, "agreement_between_methods": {"the_level_lies": {"in the gap's upper half": "HSE06, DD-r²SCAN, HISS and r²SCAN"}, "the_electron's_capture_is": {"inverted": "HSE06, DD-r²SCAN, HISS and r²SCAN"}, "the_hole's_capture_is": {"inverted": "HSE06, DD-r²SCAN, HISS and r²SCAN"}, "range_of_λ_among_the_hybrids_as_percent_of_its_mean": 10}, "atoms_in_HSE06": {"orbital_that_takes_the_carrier": "By Löwdin's projections at x = 0.5 and one k-point, which can make like atoms differ, it has 28% on Hf2 (mostly d), 28% on Hf1 (mostly d), 7% on Al2 (mostly p), 5% on N1 (mostly p) and 5% on N2 (mostly p), and 2% on the half of the atoms that is furthest from the defect.", "bonds_and_near_distances_that_change_most_Å_from_+2_to_+1": ["Hf1–Hf2 3.26 → 3.05", "N2–Hf2 2.002 → 2.081", "N1–Hf1 1.999 → 2.077", "N8–Hf2 2.936 → 3.010", "N9–Hf1 2.945 → 3.013", "Al1–N5 1.924 → 1.872", "Al3–N5 1.898 → 1.850"], "columns": "atom | place at x = 0, in Å from the defect's middle | move to x = 1, in Å | moments at x = 0 and 1, in μB | Bader charges likewise", "nearest_atoms": ["Hf1 | -0.81 1.41 0.00 | 0.09 -0.07 0.04 | 0.00 0.28 | 2.38 2.17", "Hf2 | 0.81 -1.41 0.00 | -0.01 0.12 0.04 | 0.00 0.28 | 2.38 2.17", "N1 | -2.49 2.34 -0.57 | 0.03 -0.04 0.01 | 0.00 0.03 | -2.25 -2.31", "N2 | 0.78 -3.33 -0.57 | -0.02 0.04 0.01 | 0.00 0.03 | -2.25 -2.31", "N3 | 0.90 2.31 -0.57 | 0.01 0.05 -0.04 | 0.00 0.03 | -2.27 -2.31", "N4 | 2.45 -0.37 -0.57 | 0.05 -0.02 -0.04 | 0.00 0.03 | -2.27 -2.31", "N5 | -0.90 -0.52 -0.61 | -0.07 -0.04 -0.07 | 0.00 0.05 | -2.09 -2.14", "N6 | -0.78 1.35 2.04 | -0.01 0.02 0.05 | 0.00 0.02 | -2.27 -2.30", "N7 | 0.77 -1.35 2.04 | 0.01 -0.02 0.06 | 0.00 0.02 | -2.27 -2.30", "N8 | 0.79 -1.36 -2.94 | -0.01 0.01 -0.03 | 0.00 0.00 | -2.47 -2.48", "N9 | -0.78 1.37 -2.94 | 0.00 -0.01 -0.03 | 0.00 0.00 | -2.47 -2.48", "Al1 | -0.82 -0.47 -2.53 | -0.02 -0.01 -0.01 | 0.00 0.01 | 2.49 2.49", "Al2 | 2.42 1.41 0.08 | -0.06 -0.04 0.00 | 0.00 0.07 | 2.49 2.48", "Al3 | -2.43 -1.40 0.08 | -0.01 -0.01 -0.02 | 0.00 0.01 | 2.49 2.48"]}, "curves_in_HSE06": {"columns": "x | Q in u½Å | the cell's energy in eV above its own minimum, of Hf_Al–Hf_Al(+2) | of Hf_Al–Hf_Al(+1). Brackets mark a point that the curve leaves out, as one charge's electrons are changing their state there or before it, and a dash one that wasn't obtained.", "points": ["-1.85 | -4.73 | 2.604 | –", "-1.36 | -3.48 | 1.403 | –", "-0.90 | -2.29 | 0.602 | (1.842)", "-0.43 | -1.11 | 0.141 | (1.215)", "0.00 | 0.00 | 0.000 | 0.676", "0.25 | 0.64 | 0.046 | 0.401", "0.50 | 1.28 | 0.185 | 0.186", "0.75 | 1.92 | 0.417 | 0.048", "1.00 | 2.56 | 0.739 | 0.000", "1.43 | 3.66 | 1.511 | 0.151", "1.85 | 4.74 | 2.536 | 0.610", "2.28 | 5.84 | 3.843 | 1.408", "2.73 | 6.97 | 5.491 | 2.607"]}, "host_crystal": {"primitive_cell_Å": ["3.1071 0.0000 0.0000", "-1.5536 2.6908 0.0000", "0.0000 0.0000 4.9789"], "supercell_matrix": [[-4, 0, 0], [1, -2, 2], [2, 5, 0]], "nearest_image_Å": 12.4, "means_over_directions_in_r²SCAN": {"optical_permittivity": 4.24, "static_permittivity": 8.23, "mean_longitudinal_optical_phonon_meV": 113}, "masses_of_one_band_and_valley_in_HSE06": {"electron": {"density_of_states": 0.3, "harmonic_mean": 0.3}, "hole": {"density_of_states": 1.6, "harmonic_mean": 0.64}}}, "notes_on_the_results": {"notes_with_values_in_HSE06_unless_they_name_another_method": ["This Hf_Al–Hf_Al(+2) lies 0.04 eV above the lowest that was found at that charge. The level between the two charges' lowest states is at 3.60 eV from the valence band's edge.", "In the search for starts this pair at +2 lay above its separated parts at every Fermi level, so there it isn't bound, and would last only while they can't move.", "In HSE06, DD-r²SCAN, HISS and r²SCAN the level stops moving along the line before it reaches the conduction band. An excited state, which an extended curve may follow, or other motions could still take it there, so this doesn't show that electrons are captured slowly."]}, "run_times": ["HSE06 relaxation and search for lower electronic states in our DFT code, 3 runs (160 atoms): 17 to 20 s each on one H100.", "HSE06 in our DFT code: both charges' relaxations, the points of both curves, and the searches for lower electronic states (160 atoms): 109 s on one H100.", "HSE06 relaxation of the perfect supercell, and band edges in the primitive cell, in our DFT code (160 atoms): 16 s on one H200.", "HSE06 electron–phonon couplings with the band edges in our DFT code (160 atoms): 100 s on one H100.", "DD-r²SCAN in our DFT code: both charges' relaxations, the points of both curves, and the searches for lower electronic states (160 atoms): 212 s on one H100.", "DD-r²SCAN relaxation of the perfect supercell, and band edges in the primitive cell, in our DFT code (160 atoms): 17 s on one H200.", "HISS in our DFT code: both charges' relaxations, the points of both curves, and the searches for lower electronic states (160 atoms): 213 s on one H100.", "HISS relaxation of the perfect supercell, and band edges in the primitive cell, in our DFT code (160 atoms): 34 s on one H200.", "r²SCAN in our DFT code: both charges' relaxations, the points of both curves, and the searches for lower electronic states (160 atoms): 876 s on 32 vCPUs (Intel Xeon Platinum 8259CL).", "r²SCAN relaxation of the perfect supercell, and band edges in the primitive cell, in our DFT code (160 atoms): 12 s on one H200."]}